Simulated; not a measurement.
{"formula": "Bi2FeCrO6", "space_group": "R3", "property": "refractive index and optical absorption", "method": {"name": "r²SCAN+U by independent particles, moved to HSE06's gap, without excitons, local fields, phonons or spin–orbit coupling", "program": "dft", "known_error": "We have no test on magnets, and in our tests on 54 other crystals with direct gaps over 1.2 eV, it missed the refractive index measured below the gap by 3% on average."}, "notes": ["In a magnet one shift for all transitions is crude, and those within an ion's own shell, which colour many such crystals, are missing. If p, d or f levels of Bi form a band edge, spin–orbit coupling mixes them, which can brighten a weak or forbidden transition, though not one that parity forbids.", "Spin–orbit coupling, which is left out, narrows the band gap by an estimated 0.05 eV, and may move the onsets by as much.", "The onsets share the error of HSE06's gap. In our tests on 44 magnetic insulators of 3d metals, HSE06 missed the measured gap, mostly an edge of absorption, by 0.7 eV on average, and was usually too wide.", "Coordinates of k are in the reciprocal axes of the conventional cell.", "The remaining notes are on the crystal's structure and ground state.", "In our tests on oxides, the gap in r²SCAN with a U missed measured ones by 0.5 eV on average, and was about as often too wide as too narrow.", "r²SCAN+U can choose the wrong magnetic order, or give one to a crystal that really has none."], "values": {"refractive_index_at_long_wavelengths": 2.49, "electronic_permittivity": 6.2, "refractive_index_at_589_nm": 2.65, "refractive_index_at_589_nm_by_polarisation": {"across c": 2.68, "along c": 2.57}, "birefringence_at_long_wavelengths": 0.077, "birefringence_at_589_nm": 0.106, "abbe_number": null, "onset_of_direct_absorption_at_1_per_μm_eV": 2.77, "onset_above_band_gap_eV": 0.08, "onset_of_direct_absorption_at_10_per_μm_eV": 3.01, "direct_absorption_at_589_nm_per_μm": 0, "efficiency_of_an_ideal_solar_cell_0.5_μm_thick_by_direct_absorption_percent": 7.5}, "structure": {"cell": {"a": 5.555, "c": 13.759}, "sites": [["Bi", "3a", 0, 0, 0], ["Bi", "3a", 0, 0, 0.4966], ["Fe", "3a", 0, 0, 0.223], ["Cr", "3a", 0, 0, 0.7167], ["O", "9b", 0.1052, 0.3488, 0.787], ["O", "9b", 0.1108, 0.7569, 0.2891]], "relaxed_in": "r²SCAN+U (U = 2.5 eV on Fe and 1 eV on Cr)", "starting_structure": "a calculated one from the Materials Project"}, "ground_state": {"method": "r²SCAN+U", "program": "dft", "energy_above_hull_meV_per_atom": 20, "magnetic_order": "ferrimagnetic"}, "notes_on_the_results": {"notes": ["Every transition is moved up by 0.85 eV, which makes the least direct gap 2.70 eV, as in HSE06. That is also its band gap.", "The transition across r²SCAN+U's least direct gap, at the zone-boundary point k = (0, 0, 1.5), is weak: its Kane energy 2|p|²/m is 0.03 eV, as a mean over polarisations (0.00 across c and 0.08 along c). The first transition at that point whose mean Kane energy is 1 eV or more lies 2.00 eV higher.", "The polarisations' onsets lie close together: their spread, from where one reaches 1 per μm to where all do, is 0.02 eV.", "Up to 10 eV, the mean ε₂, smoothed by 0.1 eV, has peaks of 2.5 at 3.2 eV and 9.3 at 7.0 eV.", "The mean index rises by 0.1721 from 656 to 486 nm, for an Abbe number of 9.6, which doesn't count, since the crystal absorbs at or near those wavelengths.", "Sunlight (AM1.5G) offers 4.0 mA/cm² above the band gap of 2.70 eV, of which a film 500 nm thick on a mirror, with no reflection at its front, absorbs 3.4. With only the radiative loss of a perfect absorber with that gap, a film's efficiency would be 7.5%."]}, "run_times": {"this_property": ["HSE06 single point with band energies (10 atoms, 4×4×4 k-mesh, bands at 3 k-points, spin-polarised): 59 s on 16 vCPUs (Intel Xeon).", "r²SCAN+U single point with independent-particle optics (10 atoms, 7×7×7 k-mesh, 39 empty bands, k·p interpolation between the k-points, spin-polarised): 22 min on 4 vCPUs (AMD EPYC).", "r²SCAN+U single point with independent-particle optics (10 atoms, 7×7×7 k-mesh, 1 k-point for the optics, 25 empty bands, spin-polarised): 29 s on 16 vCPUs (AMD EPYC).", "Together these used 1.9 vCPU-hours."]}}